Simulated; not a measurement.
{"formula": "MnThTe3", "space_group": "Cmcm", "property": "lattice thermal conductivity", "of": {"temperature_K": 600}, "method": {"name": "the phonons' Boltzmann equation with three-phonon, four-phonon and isotope scattering but none by spins, and wave-like tunnelling between branches, on forces from r²SCAN+rVV10", "program": "The DFT code, phono3py 4.13 and FourPhonon 1.3, with our own scripts for the force constants", "known_error": "In our tests near 300 K, some in PBEsol, crystals that were too anharmonic for this method or had imaginary modes came out at 0.3 to 4 times the measured value."}, "notes": ["The crystal is taken as perfectly ordered, and any mixing of its elements on one kind of site, as in a solid solution, would usually lower the conductivity, and greatly if their masses differ widely.", "An element's sites are numbered in the order in which the structure lists them.", "Wavevectors q are in the reciprocal axes of the conventional cell.", "The vibrations are calculated without spin–orbit coupling, which can shift them with such heavy atoms.", "The remaining notes are on the crystal's structure and ground state.", "Without a U, the gap in r²SCAN+rVV10 of a compound with moments on an open d shell can be several times too narrow.", "With spin–orbit coupling a gap in r²SCAN+rVV10 is usually too narrow, so it needn't be nearer the real one than the gap without.", "r²SCAN+rVV10 can choose the wrong magnetic order, or give one to a crystal that really has none."], "caution": "Some of these results are doubtful; see the notes after them.", "structure": {"cell": {"a": 4.295, "b": 13.674, "c": 10.011}, "sites": [["Mn", "4a", 0, 0, 0], ["Th", "4c", 0, 0.2484, 0.25], ["Te", "4c", 0, 0.9187, 0.25], ["Te", "8f", 0, 0.3565, 0.5557]], "relaxed_in": "r²SCAN+rVV10", "starting_structure": "a guess, made by putting other elements into another crystal's structure, and relaxing or resizing it with learned potentials"}, "values": {"conductivity_W_per_m_K": null}, "ground_state": {"method": "r²SCAN+rVV10", "program": "dft", "energy_above_hull_meV_per_atom": 0, "magnetic_order": "antiferromagnetic"}, "notes_on_the_results": {"notes": ["The conductivity isn't settled, since at 600 K the calculated widths of its phonons are on average 10.2% of their frequencies, and we trust this perturbation theory only up to 8%. Without four-phonon scattering, whose calculated rates are unsure once they are so high, the mean width would be 5.0%. The fitted force constants give no imaginary phonon.", "The solution itself came to 0.61 W/(m K), as a mean over directions. That and the figures below may be far off, and count as no values. In our tests, crystals that were too anharmonic mostly came out at 0.4 to 0.9 times their measured conductivities, but CuI at 4 times. The force constants were fitted to the forces in 64 randomly displaced supercells, with Born charges found by perturbation theory with PBEsol+U, on the crystal as relaxed in that, with a U of 3.9 eV on Mn.", "By direction, the solution came to 0.64 W/(m K) along a, 0.41 along b and 0.79 along c.", "The forces are those of the antiferromagnetic state that was calculated, at 0 K. Its spins then have less symmetry than the crystal, so the fit averages the force constants over their domains, and misses the harmonic forces by 0.4%. Heat that the spins carry is left out, and so is their scattering of phonons. That scattering would lower the lattice's part, above all where the spins are disordered. In our test at 300 K, MnF₂, MnO and MnTe, and NiO and Fe₂O₃ with a U, came out at 0.7 to 1.4 times their measured conductivities, but Cr₂O₃ at 3.4 times.", "The heat capacity is 1.40 MJ/(m³ K). In displacements as large as classical thermal motion's, the cubic forces are 26% of the harmonic ones. The strongest bonds set that figure, which says little of a loosely held atom. Over all the modes, most of which carry little heat, the phonons' widths are on average 10.2% of their frequencies, and would be 5.0% without four-phonon scattering. Four-phonon collisions make 23% of the scattering of those that carry the heat.", "Half of the heat is carried by phonons below 36 cm⁻¹, and nine tenths below 100, in a spectrum that reaches 221 and whose widest gap runs from 158 to 196. Half is carried by free paths of over 5.4 nm, in modes that hold 1.2% of the heat capacity. Half is carried by phonons that are faster than 1.7 km/s, and half by those that live longer than 3.1 ps. These medians follow whichever modes still carry the heat, so more scattering can raise them.", "By frequency, in steps of 20 cm⁻¹ from zero, the shares of the heat are 23, 33, 19, 7, 9, 4 and 3%, with 3% above 140. By branch, counted from the lowest at each wavevector, the first 6 carry 19, 20, 27, 3, 4 and 2%, and the other 24 together 24%.", "These are the 8 modes with the largest shares of the heat on this mesh of 1,050 wavevectors, each with its number of equivalent wavevectors, its frequency, speed and lifetime, and their joint share: branch 3 at q = (0, 1/5, 1/7), ×4, 24 cm⁻¹, 3.5 km/s, 14 ps, 3.4%; branch 3 at q = (0, 0, 1/7), ×2, 19 cm⁻¹, 3.9 km/s, 19 ps, 3.2%; branch 3 at q = (1/15, 0, 1/7), ×4, 27 cm⁻¹, 3.7 km/s, 9.8 ps, 2.8%; branch 1 at q = (1/15, 1/5, 0), ×4, 12 cm⁻¹, 1.6 km/s, 45 ps, 2.5%; branch 3 at q = (1/15, 0, 0), ×2, 19 cm⁻¹, 3.6 km/s, 13 ps, 2.1%; branch 3 at q = (0, 1/5, 0), ×2, 14 cm⁻¹, 2.9 km/s, 20 ps, 1.9%; branch 2 at q = (0, 0, 1/7), ×2, 10 cm⁻¹, 2.1 km/s, 31 ps, 1.6%; branch 3 at q = (1/15, 1/5, 1/7), ×8, 31 cm⁻¹, 3.4 km/s, 3.6 ps, 1.5%. The modes nearest Γ also stand for the longer waves that the mesh misses, so their shares, and those of the lowest frequencies, depend on the mesh. The four-phonon rates are sampled at random, so the lifetime and share of a mode that is scattered mostly that way can be far off.", "It would be 31% higher without four-phonon scattering, the same with one isotope of each element, and the same by relaxation times. Tunnelling between modes gives 32% of it, or 0.19 W/(m K), which is left out of the shares of the heat above. Our own correction for the longest sound waves, which phono3py's mesh samples poorly, gives 8% of the conductivity. In grains of 100 nm, whose walls scatter every phonon, it is 0.56 W/(m K), or 92% as much. That includes 0.19 W/(m K) of tunnelling, which was calculated again with the walls' scattering added to the modes' widths. Of the heat in those grains, tunnelling aside, half is carried below 41 cm⁻¹ and nine tenths below 106, and the lowest three branches carry 61%. With tunnelling, the conductivity within such a grain is 0.59 W/(m K) along a, 0.37 along b and 0.71 along c. Tunnelling isn't calculated again for the mean values without four-phonon scattering and with one isotope of each element, but is held at 0.19 W/(m K).", "By the fitted force constants, the lowest optical mode at Γ is 55 cm⁻¹, moving the atoms mostly along a, with 66% of its kinetic energy on Mn and 34% on Te (34% on Te2); and the lowest mode of the waves that double the cell, at q = (0, 0, 1/2), is 32 cm⁻¹, moving the atoms mostly along b, with 53% of its kinetic energy on Te (36% on Te2 and 17% on Te1) and 38% on Th. Under 40 cm⁻¹ the fit can be off by tens of cm⁻¹, and can hide a weak instability. A mode can be low because its atoms are heavy, so these shares needn't show which atom is held most loosely.", "At 600 K its phonons are strongly damped. Heat then also shifts their frequencies, which is left out, and can change the value by a third or more.", "A separate calculation of its harmonic spectrum, by frozen waves, found no imaginary mode at its own wavevectors.", "The remaining notes are on the crystal's structure and ground state.", "The ground state's band edges weren't searched for again with spin–orbit coupling, so its gap with that may be too wide."]}, "run_times": {"this_property": ["Drawing of randomly displaced supercells: 1 s on 4 vCPUs (Intel Xeon).", "r²SCAN+rVV10 single point, 68 runs (spin-polarised): from 61 s (60 atoms, 2×2×2 k-mesh) to 11 min (100 atoms, 16 k-points) on 16 vCPUs (Intel Xeon), summing to 4.7 h.", "PBEsol+U single point, 4 runs (20 atoms, spin-polarised): from 15 s (12 k-points, light settings) to 31 s (20 k-points) on 4 vCPUs (Intel Xeon), summing to 83 s.", "PBEsol+U single point, 2 runs (20 atoms, spin-polarised): 26 s (72 k-points) and 38 s (96 k-points) on 16 vCPUs (Intel Xeon).", "PBEsol+U search for the lowest filling of the orbitals, 2 runs (20 atoms, 6 k-points, spin-polarised, light settings): 12 to 40 s each on 4 vCPUs (Intel Xeon).", "PBEsol+U relaxation (20 atoms, 36 k-points, spin-polarised, 6 steps): 39 s on 16 vCPUs (Intel Xeon).", "PBEsol+U single point with band energies, 2 runs (20 atoms, 72 k-points, spin-polarised): 52 s (bands at 27 k-points) and 2.6 min (bands at 109 k-points) on 16 vCPUs (Intel Xeon).", "PBEsol+U DFPT permittivity and Born charges with their ground state (20 atoms, 72 k-points, further k-points of its own for the field's response, spin-polarised): 13 min on 16 vCPUs (Intel Xeon).", "phono3py and FourPhonon, phonon Boltzmann transport with three-phonon scattering and randomly sampled four-phonon processes, after a fit of force constants to given forces (10 atoms, 1,050 three-phonon q-points): 3.0 min on 16 vCPUs (AMD EPYC).", "Together these used 81 vCPU-hours."]}}